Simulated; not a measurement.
{"formula": "LiZrSe2", "space_group": "P-3m1", "property": "plasma frequency and Fermi velocity", "method": {"name": "r²SCAN", "program": "The DFT code and BoltzTraP2 26.3.1", "known_error": "In our tests on 28 metals, its plasma frequencies missed the measured ones by 13% in the median and were mostly too high, most of all in the magnets Fe and FeSn, at 1.7 and 2.6 times the measured."}, "notes": ["BoltzTraP2 interpolated the bands from 764 irreducible k-points. The sums over the Fermi surface are at 300 K, without spin–orbit coupling. The plasma frequency is Drude's, unscreened. All electrons are taken to have one mean free path λ, which isn't calculated. Correlations that make electrons heavier are left out.", "The remaining notes are on the crystal's structure and ground state.", "A real form can lie above another if it is made at high pressure or temperature. DFT can also misrank two forms, as r²SCAN puts rutile above anatase, and hcp Co above bcc."], "values": {"plasma_frequency_eV": 4.02, "rms_fermi_velocity_1e5_m_per_s": 5.62, "resistivity_times_mean_free_path_1e-16_ohm_m2": 17.7, "lowest_plasma_frequency_eV": 1.7, "highest_plasma_frequency_eV": 4.78, "resistivity_times_mean_free_path_along_best_axis_1e-16_ohm_m2": 12.6, "resistivity_times_mean_free_path_along_worst_axis_1e-16_ohm_m2": 92.2}, "structure": {"cell": {"a": 3.744, "c": 6.665}, "sites": [["Li", "1a", 0, 0, 0], ["Zr", "1b", 0, 0, 0.5], ["Se", "2d", "1/3", "2/3", 0.2495]], "relaxed_in": "r²SCAN", "starting_structure": "a calculated one from the Materials Project"}, "ground_state": {"method": "r²SCAN", "program": "dft", "energy_above_hull_meV_per_atom": 15, "magnetic_order": "none"}, "notes_on_the_results": {"notes": ["The plasma frequency is 4.78 eV in the ab plane and 1.70 along c, with a root mean square of 4.02.", "The resistivity times λ is 12.6 × 10⁻¹⁶ Ω m² in the ab plane and 92.2 along c, with a harmonic mean of 17.7.", "The remaining notes are on the crystal's structure and ground state.", "The crystal lies 15 meV per atom above another structure of this formula, one from Alexandria in space group P6_3/mmc."]}, "run_times": {"this_property": ["r²SCAN single point with band energies, 4 runs (4 atoms, 648 k-points): from 7 s (bands at 107 k-points) to 12 s (bands at 296 k-points) on 4 vCPUs (AMD EPYC), summing to 40 s.", "r²SCAN single point with band energies (4 atoms, 648 k-points, bands at 764 k-points): 9 s on 16 vCPUs (AMD EPYC).", "BoltzTraP2, band interpolation and Boltzmann transport, 3 runs (4 atoms, 3 bands): from 4 s (107 irreducible k-points) to 7 s (764 irreducible k-points) on 4 vCPUs (AMD EPYC), summing to 16 s.", "Together these used 6.1 vCPU-minutes."]}}